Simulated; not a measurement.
{"formula": "Y3InO", "space_group": "P1", "property": "magnetic ground state among collinear orders", "method": {"name": "r²SCAN+rVV10", "program": "dft", "known_error": "On metals with no moment on V to Ni or in an f shell in our tests, it told rightly whether a magnet has a net moment or is an antiferromagnet in 4 of 7, gave moments to 7 of 18 that have no magnetic order, and made weak magnets' moments several times too large. Its competing phases and elements may have used any of our builds. Put on one zero, their energies agreed within 0.13 meV per atom in nine of ten, but about one magnetic run in fifty ended in another state."}, "notes": ["The moments are spins alone, and a site's is that within a sphere whose radius is about 0.4 of its atom's shortest bond.", "A label such as Y1 counts that element's sites, in the structure's order.", "The polarisation is averaged over about 0.1 eV."], "caution": "Some of these results are doubtful; see the notes after them.", "structure": {"cell": {"a": 6.412, "b": 6.562, "c": 6.817, "alpha": 91.34, "beta": 117.39, "gamma": 97.92}, "sites": [["Y", "1a", 0, 0, 0], ["Y", "1a", 0.059, 0.3958, 0.7048], ["Y", "1a", 0.2019, 0.5567, 0.261], ["Y", "1a", 0.4442, 0.0857, 0.5619], ["Y", "1a", 0.6026, 0.3065, 0.1331], ["Y", "1a", 0.8632, 0.8517, 0.4353], ["In", "1a", 0.4261, 0.8271, 0.9475], ["In", "1a", 0.6391, 0.5678, 0.7439], ["O", "1a", 0.135, 0.8705, 0.3186], ["O", "1a", 0.2328, 0.3015, 0.0593]], "relaxed_in": "r²SCAN+rVV10", "starting_structure": "a calculated one from the Alexandria database"}, "values": {"magnetic_order": "ferromagnetic", "kind_of_order_is_decided_in_this_method": false, "net_moment_μB_per_formula_unit": 0.95, "magnetisation_T": 0.089, "site_moments_μB": {"Y1": 0.04, "Y2": 0.09, "Y3": 0.03, "Y4": 0.06, "Y5": 0.06, "Y6": 0.08}, "spin_polarisation_at_fermi_level_percent": 40, "list_of_orders": [{"order": "parallel spins", "energy_meV_per_magnetic_atom": 0}, {"order": "no moments", "energy_meV_per_magnetic_atom": 18.9}]}, "ground_state": {"method": "r²SCAN+rVV10", "program": "dft", "energy_above_hull_meV_per_atom": 83}, "notes_on_the_results": {"notes": ["A rougher run with slight opposed spins ended close enough in energy to parallel spins that those may not be the lowest, so the kind of order isn't decided.", "By their coarse meshes of k-points, the list's energies can be several meV off.", "The crystal lies 83 meV per atom above another structure of this formula, one built by analogy with a form of Pr₃InO, in space group Pm-3m.", "DFT often gives a metal weak moments that the real one lacks, so this one's may not be real.", "This is the lowest state found from nine collinear starts. The list's distances and energies, per magnetic atom, are from rougher runs with fewer k-points, on the structure relaxed from parallel spins. With the two compared states relaxed and with the full k-points, the best other state lies 13.0 meV per magnetic atom higher. Most of the moment lies outside the spheres of the atoms that count as magnetic, so these energies aren't couplings between those atoms' spins. One rougher run, whose opposed spins are slight within the atomic spheres, ended 4.6 meV per magnetic atom above parallel spins, and isn't counted among the other states. So parallel spins may lead by less or not at all. The atoms that count as magnetic here are 2/3 of the Y."]}}